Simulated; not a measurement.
{"step": "Rh(EtCp)(chd)* + O* → Rh(chd)* + cyclo[C(CH2CH3)(O)CHCHCHCH]*", "abbreviations": {"EtCp": "ethylcyclopentadienyl, C7H9", "chd": "1,3-cyclohexadiene, C6H8"}, "face": "Rh(211)", "about": "Part of a network of reactions for the thermal atomic layer deposition of Rh on itself. The slab was cut from the crystal at rev-vdW-DF2's lattice (a = 3.811 Å), and is 8.4 Å thick, with its lowest 50% of atoms held. It has (111) terraces three atoms wide, between (100) steps. In rev-vdW-DF2's tests of this slab with Cl, CO and an adatom, a finer k-mesh than the energies' moved an energy of adsorption by up to 0.02 eV (1.3%), a wider cell (where the site was the same) by 0.006 eV (0.4%), and more held layers by 0.03 eV (1.7%), where the percentages are of those energies' mean size. The clean slab has no moment in rev-vdW-DF2, but r²SCAN+rVV10 has a magnetic state that is 2 meV an atom lower, which isn't used.", "method": "Plane-wave PAW DFT in our DFT code. rev-vdW-DF2 made the structures and vibrations, from starts that learned potentials proposed, and r²SCAN+rVV10, optB88-vdW and RPBE are single points on those structures. optB88-vdW is close kin to rev-vdW-DF2, so their agreement shows little, and RPBE has no dispersion, so it binds large fragments too weakly. A star marks what is adsorbed. Each fragment is alone in its cell on a clean face, where a film that grows is crowded and rough. Energies are electronic, with no zero-point energy unless they say so. The slab is Rh120, with its lowest 60 atoms held, in a cell of 1.78 nm² by 30 Å, with a dipole correction. Its k-mesh is 2×2 shifted for structures and 2×2 shifted for energies, which are extrapolated from a Gaussian smearing of 0.2 eV. Each energy had a search for lower electronic states. rev-vdW-DF2's also tested for a magnet, and the other methods have spin only where it found one. Wavenumbers are with the slab held still, so by the reduced mass the stretch of a bond to one of its atoms is too low, by up to about half where that atom is much the lighter. Reactants and products are each at their lowest found, and apart, from runs that aren't among those timed here. For a metal complex that any cycle doses, a whole silane, H2, O2, O3 and N2O, that is only among the forms in which it lands from the gas. Atoms count as bonded within 1.22 times the sum of their covalent radii plus 0.1 Å, and hollows of different stacking aren't told apart.", "search": "The learned potential PET-MAD began 64 scans, and refined the lowest. Another learned potential climbed from 32 copies of the lowest tops. DFT tried 1 of the lowest paths, and a lower one may exist. Moves between sites and conformers are taken to be faster than the step. One calculator jumped between all these structures, which is the likely cause of any warning on its trajectory's energy.", "known_errors": ["Against 15 barriers of small molecules on Ru, Rh, Ir and NiAl, derived from measurements (three are those of functionals that match molecular beams, one of them RPBE), the mean absolute error was 0.41 eV (46% of the mean size) in rev-vdW-DF2, 0.50 (55%) in r²SCAN+rVV10, 0.35 (39%) in optB88-vdW and 0.16 (18%) in RPBE. On average rev-vdW-DF2 put the 7 from the gas 0.56 eV (77%) too low, the 5 splittings on the surface 0.29 eV (31%) too low and the 3 recombinations 0.28 eV (22%) too high. In rev-vdW-DF2, 29 differences between them of over 0.2 eV (0.87 on average) were 58% off, and 86% had the right sign. So rev-vdW-DF2 missed our pass mark (0.2 eV and 25%, with differences under 50% off and 85% right in sign). RPBE met it. Trends between faces are barely tested. No measured case had a halogen, a precursor or a large ligand, or was on Mo or a silicide.", "In all 26 whole reactions that were checked against tabulated enthalpies (of metal halides, carbonyls and RuO₄), all four methods put the way from the gaseous precursor to the film too far uphill, by a mean 1.6 to 1.9 eV a molecule (47% to 57% of the mean size). Their spread doesn't show this error, and how it's shared among the steps is unknown.", "A random 162 steps were searched again on PET-MAD alone, about three times as hard and from another seed. In rev-vdW-DF2 its top was over 0.1 eV lower (about 14% of a typical barrier) in 24, and that much higher in 11. Only 10 of the lower ones were converged saddles that lead to the products, and those were at most 0.5 eV lower.", "As a test of the program alone, VASP made r²SCAN+rVV10 single points on the same structures for 1099 steps of smaller fragments without spin. Its barriers differed from our DFT code's by a mean 0.004 eV (0.6% of their mean size), and by at most 0.03."], "outcome": "On the lowest proposed path DFT couldn't converge this step's saddle, so the barrier is only an estimate, which may be too high or too low. The top is no stationary point: DFT relaxed it with its reacting coordinates held where PET-MAD's path was highest, and with springs on any other bond within the adsorbate that was about to part. ", "reaction_energy_eV": {"rev-vdW-DF2": -0.65, "r²SCAN+rVV10": -0.68, "optB88-vdW": -0.68, "RPBE": -0.86, "range": "0.21 eV, 29% of their mean size (0.03 eV without RPBE)", "signs": "agree"}, "in_rev-vdW-DF2": {"apart": {"Rh(EtCp)(chd)*": "Rh to 5 Rh; C to 1 Rh (×4); C to 2 Rh", "O*": "O to 2 Rh", "Rh(chd)*": "Rh to 5 Rh; C to 1 Rh (×2)", "cyclo[C(CH2CH3)(O)CHCHCHCH]*": "O to 2 Rh; C to 1 Rh (×4)"}, "at_the_top": {"bonds_to_the_slab_Å": {"Rh1–Rh(s)": [2.45, 2.56, 2.68, 3.02, 3.12], "C10–Rh(s)": [2.39], "C12–Rh(s)": [2.14], "C14–Rh(s)": [2.18], "C16–Rh(s)": [2.17], "C22–Rh(s)": [2.09], "O32–Rh(s)": [2.06, 2.1, 2.36]}, "own_bonds_Å": {"C2–C6": 1.53, "C6–C9": 1.51, "C9–C10": 1.48, "C10–C12": 1.42, "C12–C14": 1.44, "C9–C16": 1.49, "C14–C16": 1.46, "Rh1–C20": 2.05, "C18–C20": 1.48, "C20–C22": 1.51, "C22–C24": 1.52, "C24–C27": 1.54, "C18–C30": 1.35, "C27–C30": 1.5, "C9–O32": 1.76}, "bader_charge_e": -0.64, "bader_charges_e": {"Rh1": 0.11, "C2": 0.02, "C6": 0.07, "C9": 0.2, "C10": -0.08, "C12": -0.08, "C14": -0.08, "C16": -0.1, "C18": -0.05, "C20": -0.1, "C22": -0.09, "C24": 0.03, "C27": 0.04, "C30": -0.04, "O32": -0.79}, "work_function_eV": {"clean": 5.14, "with_it": 4.21}, "d_band_centre_of_the_bonded_atoms_when_clean_eV": -1.78, "largest_move_of_a_slab_atom_Å": 0.19, "wavenumbers_cm-1": "346i 21 42 66 76 81 91 108 113 114 161 164 174 190 205 223 247 273 299 317 347 368 373 422 449 504 540 543 561 577 653 672 734 744 752 774 777 814 839 853 861 866 875 888 941 943 956 973 975 1016 1017 1030 1034 1043 1053 1071 1118 1125 1153 1164 1192 1215 1236 1250 1252 1282 1294 1309 1325 1347 1355 1357 1358 1368 1408 1414 1441 1445 1576 2624 2733 2760 2901 2913 2928 2936 2944 2975 2996 3004 3013 3029 3056 3084 3118 3124"}}, "notes": ["Whatever has over nine atoms other than H is in a wider cell than the rest. Each energy is taken against its own cell's clean slab."], "doubts": ["Some of these results are doubtful; see the notes after them."], "notes_on_the_results": {"doubts": ["Rh(EtCp)(chd)* has a ring that lies on the slab, and holds its Rh by only one carbon, so it's well on the way to splitting."]}, "run_times": ["a search for a fragment's poses with the learned potential PET-MAD (151 atoms): 2,870 s on 16 vCPUs (Intel Xeon).", "a search for a step's saddles with the learned potential PET-MAD (152 atoms): 6,591 s on 16 vCPUs (AMD EPYC).", "rev-vdW-DF2 search for a saddle and its ends in our DFT code, with the learned potential PET-MAD choosing the steps (152 atoms): 10,890 s on 16 vCPUs (AMD EPYC).", "rev-vdW-DF2 relaxation of a slab in our DFT code (120 atoms): 124 s on 16 vCPUs (AMD EPYC).", "rev-vdW-DF2 single point on a slab in our DFT code, with a search for lower electronic states, 2 runs (120 atoms): 100 to 707 s each on 16 vCPUs (AMD EPYC).", "r²SCAN+rVV10 single point on a slab in our DFT code, with a search for lower electronic states, 2 runs (120 to 152 atoms): 256 to 568 s each on 16 vCPUs (AMD EPYC, Intel Xeon).", "optB88-vdW single point on a slab in our DFT code, with a search for lower electronic states, 2 runs (120 to 152 atoms): 78 to 199 s each on 16 vCPUs (AMD EPYC).", "RPBE single point on a slab in our DFT code, with a search for lower electronic states, 2 runs (120 to 152 atoms): 68 to 94 s each on 16 vCPUs (AMD EPYC).", "searches for saddles and their ends with a learned potential, and not DFT (152 atoms): 15 s on one shared H100.", "a run of our DFT code that needed more memory (152 atoms): 1,049 s on 16 vCPUs (Intel Xeon).", "rev-vdW-DF2 single point on a slab in our DFT code, with a search for lower electronic states (152 atoms): 472 s on 32 vCPUs (AMD EPYC).", "rev-vdW-DF2 force constants of an adsorbate by finite differences in our DFT code, 6 runs (152 atoms): 1,887 to 4,767 s each on 16 vCPUs (AMD EPYC, Intel Xeon)."]}